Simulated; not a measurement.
{"formula": "Y3Al5O12", "space_group": "Ia-3d", "property": "a dopant's or impurity's charge states, levels and formation energy", "of": {"defect": "Gd on Y's site"}, "series": ["Guests on Y's site in Y3Al5O12 (Ia-3d)", "Gd on Y's site in different crystals"], "results": {"r²SCAN": {"method": {"name": "r²SCAN supercell at one k-point, searched from several starting structures in PBEsol, corrected for its size, and set against HSE06's band edges, with the energies of the states that are stable or nearly so from a larger supercell of 160 atoms, with the 4f electrons of Gd held in the core, as many as Gd³⁺ has", "program": "VASP 6.6.1 for the supercells and the alignment of the band edges, and our DFT code for the host's permittivities, gap in HSE06 and competing phases, with our own scripts for the search, the relaxations and the size correction", "known_error": "As it's run here, against 16 measured levels of s and p elements on a site (12 in Si or Ge), this method was 0.09 eV off on average, or 7% of the gap (34% at worst), where guessing mid-gap is 31% off. That passed our mark. It gave no value for 2 more. The tests of the method as it's run here weren't blind: the calculation, and our rules for which values count, were refined after results on those cases had been seen, though nothing was fitted to them. Any level at which the 4f shell of Gd gains or loses an electron is missing, and so is any charge that needs one. Formation energies were checked only for 8 interstitial 3d metals in Si, and were 0.43 eV (16%) from measured ones on average, and mostly too low.", "formation_energies": "They are VASP's, all raised by 0.23 eV, which is our DFT code's difference from it on single points at a charge of 0, each with its own elements. That is because VASP's PAW files here are lighter."}, "values": {"host_band_gap_in_HSE06_eV": 6.25, "stable_charges": [0], "transition_levels": [], "formation_energy_with_fermi_level_at_valence_band_top_eV": {"0": 0.01, "-1": 6.48}, "formation_energy_with_fermi_level_in_mid_gap_eV": 0.01, "growth_for_these_energies": {"favours_the_defect": "most", "chemical_potentials_from_elements_at_0_K_eV": {"Gd": -8.15, "Y": -8.43}, "in_equilibrium_with": ["solid Gd₃Al₅O₁₂ from the Materials Project"]}}, "bader_charges": {"method": "Bader's partition of r²SCAN's density in our DFT code, on VASP's structures and spins, in units of e. They are usually much smaller than formal charges.", "by_the_cell's_charge": {"0": {"guest": 2.21, "atom_that_it_replaces": 2.25, "nearest_neighbours": [{"element": "O", "count": 8, "mean_charge": -1.63, "in_the_perfect_crystal": -1.64}]}}}, "second_code": {"method": "Our DFT code repeated the stable states in r²SCAN as single points on VASP's structures and spins, with its own PAW files and its own energies of the elements. It then searched each for a lower electronic state, with the spin free and the atoms held. The structures, the band edges, any change in a larger supercell and any hydrogen-like estimate are taken from the first calculation, so those aren't checked. For a localised carrier only the closed shell at its structure was repeated, since its energy is taken from that.", "formation_energy_from_the_elements_in_mid_gap": {"VASP_eV": 0.06, "dft_eV": 0.29}, "search_by_charge": {"0": "It found no state more than 0.05 eV lower."}}}, "HSE06": {"method": {"name": "HSE06 supercell at one k-point, with the atoms relaxed from where r²SCAN left them after a search in PBEsol, and corrected for its size, with r²SCAN's changes of energy in a larger supercell of 160 atoms, with the 4f electrons of Gd held in the core, as many as Gd³⁺ has", "program": "Our DFT code, after the semilocal runs in VASP 6.6.1, with our own scripts for the search, the relaxations and the size correction", "known_error": "As it's run here, against 18 measured levels of s and p elements on a site (13 in Si or Ge), this method was 0.08 eV off on average, or 9% of the gap (36% at worst), and mostly too high, where guessing mid-gap is 32% off. That passed our mark. The tests of the method as it's run here weren't blind: the calculation, and our rules for which values count, were refined after results on those cases had been seen, though nothing was fitted to them. Any level at which the 4f shell of Gd gains or loses an electron is missing, and so is any charge that needs one."}, "values": {"stable_charges": null, "transition_levels": null}}, "DD-RSH-CAM": {"method": {"name": "DD-RSH-CAM supercell at one k-point, with the atoms relaxed from where r²SCAN left them after a search in PBEsol, and corrected for its size, with r²SCAN's changes of energy in a larger supercell of 160 atoms, with the 4f electrons of Gd held in the core, as many as Gd³⁺ has", "program": "Our DFT code, after the semilocal runs in VASP 6.6.1, with our own scripts for the search, the relaxations and the size correction", "known_error": "As it's run here, against 16 measured levels of s and p elements on a site (13 in Si or Ge), this method was 0.10 eV off on average, or 10% of the gap (42% at worst), and mostly too high, where guessing mid-gap is 31% off. That passed our mark. It gave no value for 2 more. The tests of the method as it's run here weren't blind: the calculation, and our rules for which values count, were refined after results on those cases had been seen, though nothing was fitted to them. Any level at which the 4f shell of Gd gains or loses an electron is missing, and so is any charge that needs one."}, "values": {"host_band_gap_eV": 8.08, "stable_charges": [0], "further_charges_may_be_stable": true, "transition_levels": []}}}, "agreement": "The functionals r²SCAN and DD-RSH-CAM agree that this defect stays neutral, with no donor or acceptor level. Further charges may be stable in DD-RSH-CAM. The defect has no settled list of charges in HSE06. Levels that aren't settled in HSE06 are left out of this comparison, and may differ more. These results aren't independent: the hybrids start from r²SCAN's structures and spins, or from each other's, and try no other charge, and r²SCAN takes HSE06's band edges.", "formation_energy_from_the_elements_in_mid_gap": {"about": "The guest comes from its element at 0 K, and any atom that it replaces returns to its own, so no compound limits their chemical potentials. The Fermi level is in the middle of HSE06's gap, and each method has its own lowest charge there. The elements have r²SCAN's structures and magnetic orders in each method, but for weak moments and moves worth under 0.05 eV, and any change that r²SCAN found in a larger supercell is added in each. Unless it's noted otherwise, the r²SCAN and rev-vdW-DF2 values are VASP's, shifted by our DFT code's difference from it on single points in r²SCAN. The HSE06 value comes from the same code and supercells as its levels, with no dispersion forces. The rev-vdW-DF2 value comes from single points in VASP on r²SCAN's structures and spins, at each charge within 0.5 eV of the lowest in r²SCAN. HSE06's and rev-vdW-DF2's formation energies haven't been checked against measurements. The shift of VASP's values is 0.23 eV upwards. The 4f electrons of Gd are held in the core, in the metal too, which may move all these values alike by some tenths of an eV.", "r²SCAN": {"program": "VASP, shifted towards our DFT code", "charge": 0, "energy_eV": 0.29}, "HSE06": {"no_value": "It isn't settled in this method."}, "rev-vdW-DF2": {"program": "VASP, shifted towards our DFT code", "charge": 0, "energy_eV": 0.36}, "agreement": {"on_the_sign": "they agree", "spread_eV": 0.07, "spread_as_percent_of_the_mean_size": 22}}, "explaining_quantities": {"about": "These are for the first supercell, and the charges that came out stable, except those whose energy is only an estimate. Each functional relaxes from the last one's structure, and stops once it's predicted to gain under 8 meV more (16 in r²SCAN, after its first step), so distances may be a few hundredths of an Å off its own minimum, or still the last one's. One k-point can split bonds that should be equal, by as much as 6% for a soft centre in a narrow gap, and so a splitting of that size doesn't show a real distortion. A guest's move off its site may be false too. Orbitals are Kohn–Sham ones at the supercell's one k-point, which misses the band edges, and count from that functional's own valence-band top with no correction for the cell's charge, so they aren't transition levels. The nearest atoms needn't all be bonded.", "host_band_edges_on_r²SCAN's_structure_with_the_mean_potentials_aligned": {"r²SCAN": {"valence_band_top_eV": 0.0, "conduction_band_bottom_eV": 5.12}, "HSE06": {"valence_band_top_eV": -0.83, "conduction_band_bottom_eV": 5.42}}, "host_static_permittivity_in_r²SCAN_principal_values": [11.2, 11.2, 11.2], "r²SCAN": {"moments_and_shares": "within VASP's atomic spheres", "nearest_atoms_of_the_replaced_atom_Å": {"O": [2.31, 2.31, 2.31, 2.31, 2.44, 2.44, 2.44, 2.44]}, "by_charge": {"+1": {"is_settled": false, "nearest_atoms_Å": {"O": [2.28, 2.3, 2.32, 2.41, 2.44, 2.44, 2.44, 2.53]}, "guest_off_its_site_Å": 0.02, "largest_move_of_a_host_atom_Å": 0.21, "percent_of_the_trapped_carrier_on_the_guest": 4}, "0": {"no_atom_moved_in_this_functional": true, "nearest_atoms_Å": {"O": [2.33, 2.33, 2.33, 2.33, 2.45, 2.45, 2.45, 2.45]}, "guest_off_its_site_Å": 0.0, "largest_move_of_a_host_atom_Å": 0.02, "the_cell's_moment_μB": 0, "highest_filled_orbital": {"eV": -0.09, "percent_on_the_guest": 1}, "lowest_empty_orbital": {"eV": 5.32, "percent_on_the_guest": 9}}}}, "HSE06": {"moments_and_shares": "Hirshfeld's and Voronoi's, in our DFT code", "nearest_atoms_of_the_replaced_atom_Å": {"O": [2.3, 2.3, 2.31, 2.31, 2.44, 2.44, 2.44, 2.44]}, "by_charge": {"+2": {"is_settled": false, "nearest_atoms_Å": {"O": [2.3, 2.3, 2.31, 2.31, 2.36, 2.36, 2.45, 2.46]}, "guest_off_its_site_Å": 0.24, "largest_move_of_a_host_atom_Å": 0.75, "the_cell's_moment_μB": 0, "highest_filled_orbital": {"eV": -0.18, "percent_on_the_guest": 0}, "lowest_empty_orbital": {"eV": 5.29, "percent_on_the_guest": 0}}, "0": {"is_settled": false, "nearest_atoms_Å": {"O": [2.34, 2.34, 2.34, 2.35, 2.46, 2.46, 2.46, 2.47]}, "guest_off_its_site_Å": 0.0, "largest_move_of_a_host_atom_Å": 0.04, "the_cell's_moment_μB": 0, "highest_filled_orbital": {"eV": -0.1, "percent_on_the_guest": 0}, "lowest_empty_orbital": {"eV": 6.48, "percent_on_the_guest": 8}}, "-1": {"is_settled": false, "nearest_atoms_Å": {"O": [2.37, 2.37, 2.37, 2.37, 2.48, 2.48, 2.49, 2.49]}, "guest_off_its_site_Å": 0.01, "largest_move_of_a_host_atom_Å": 0.07, "the_cell's_moment_μB": 1, "moment_on_the_guest_μB": 0.23, "highest_filled_orbital": {"eV": 5.8, "percent_on_the_guest": 18}, "lowest_empty_orbital": {"eV": 6.56, "percent_on_the_guest": 2}}}}, "DD-RSH-CAM": {"moments_and_shares": "Hirshfeld's and Voronoi's, in our DFT code", "nearest_atoms_of_the_replaced_atom_Å": {"O": [2.3, 2.3, 2.3, 2.3, 2.46, 2.46, 2.46, 2.46]}, "by_charge": {"+2": {"is_settled": false, "nearest_atoms_Å": {"O": [2.31, 2.31, 2.33, 2.33, 2.37, 2.37, 2.45, 2.46]}, "guest_off_its_site_Å": 0.23, "largest_move_of_a_host_atom_Å": 0.78, "the_cell's_moment_μB": 0, "highest_filled_orbital": {"eV": -0.18, "percent_on_the_guest": 0}, "lowest_empty_orbital": {"eV": 7.65, "percent_on_the_guest": 0}}, "0": {"nearest_atoms_Å": {"O": [2.34, 2.34, 2.34, 2.34, 2.47, 2.48, 2.48, 2.48]}, "guest_off_its_site_Å": 0.0, "largest_move_of_a_host_atom_Å": 0.04, "the_cell's_moment_μB": 0, "highest_filled_orbital": {"eV": -0.1, "percent_on_the_guest": 1}, "lowest_empty_orbital": {"eV": 8.3, "percent_on_the_guest": 7}}, "-1": {"is_settled": false, "nearest_atoms_Å": {"O": [2.34, 2.34, 2.39, 2.39, 2.46, 2.46, 2.56, 2.56]}, "guest_off_its_site_Å": 0.1, "largest_move_of_a_host_atom_Å": 0.11, "the_cell's_moment_μB": 1, "moment_on_the_guest_μB": 0.24, "highest_filled_orbital": {"eV": 6.23, "percent_on_the_guest": 20}, "lowest_empty_orbital": {"eV": 8.38, "percent_on_the_guest": 2}}}}}, "structure": {"host": {"relaxed_in": "r²SCAN", "relaxed_by": "our DFT code", "cell": {"a": 12.01}, "sites": [["Y", "24c", 0.125, 0, 0.25], ["Al", "16a", 0, 0, 0], ["Al", "24d", 0.375, 0, 0.25], ["O", "96h", 0.0307, 0.0504, 0.649]], "starting_structure": "a measured one from the Crystallography Open Database"}, "defect_in_r²SCAN": {"supercell_vectors_Å": [[6.005, 6.005, -6.005], [6.005, 6.005, 6.005], [6.005, -6.005, -6.005]], "the_16_nearest_atoms_from_the_guest_by_charge_Å": {"+1, not settled": [["O", 1.85, 1.19, -0.61], ["O", -1.89, 0.58, -1.18], ["O", 1.86, -1.23, 0.62], ["O", 0.22, 0.33, 2.38], ["O", 0.28, -0.37, -2.39], ["O", -0.3, -2.39, -0.36], ["O", -0.3, 2.4, 0.36], ["O", -2.07, -0.72, 1.26], ["Al", 2.99, -0.02, 0.01], ["Al", -3.09, -0.01, -0.04], ["Al", 1.49, 3.0, 0.0], ["Al", -1.53, -0.02, -3.0], ["Al", 1.5, -3.01, 0.0], ["Al", -1.53, -0.02, 3.09], ["Al", 1.46, 1.47, 2.98], ["Y", 1.48, 1.46, -2.99]], "0": [["O", -1.89, 0.61, -1.22], ["O", 1.89, 1.22, -0.61], ["O", -1.89, -0.61, 1.22], ["O", 1.89, -1.22, 0.61], ["O", 0.29, 0.37, 2.4], ["O", -0.28, -2.41, -0.37], ["O", -0.28, 2.41, 0.37], ["O", 0.29, -0.37, -2.41], ["Al", -3.01, 0.0, 0.0], ["Al", 3.01, 0.0, 0.0], ["Al", -1.5, 0.0, 3.01], ["Al", -1.5, 0.0, -3.01], ["Al", 1.51, -3.01, 0.0], ["Al", 1.5, 3.01, 0.0], ["Al", 1.5, 1.5, 3.0], ["Al", -1.5, 3.01, 1.5]]}}}, "notes": {"on all the methods": ["Charges from +2 to −2 were calculated, in a supercell of 80 atoms whose images lie 10.4 Å apart. There, at one mean-value k-point, away from Γ, VASP relaxed 41 defect structures with PBEsol, and then, with r²SCAN, the best at each charge that the defect held. A relaxation stops, often at its first step in the second functional, once it is predicted to gain under 4 meV more in the first or 8 meV in the second (16 after its first step), and that gain is counted. One that runs out of steps may have up to 50 meV left. The size correction (after Kumagai and Oba) uses a static permittivity of 11.2. Of the structures in PBEsol, 20 began from random distortions, at charges of +2, 0 and −1, and eleven of these came to no usable end. Where PBEsol left other forms near the best there, the lowest few were relaxed in r²SCAN too. That stage found no clearly lower state that is counted.", "An electron that might trap itself beside it wasn't sought.", "Every value leaves out spin–orbit coupling, which in r²SCAN hardly changes the host's gap.", "The host was relaxed with its symmetry kept. On a coarser k-mesh that both codes took, VASP's gap with the supercell's PAW files differs from our DFT code's in HSE06 by +0.012 eV (+0.2%).", "DD-RSH-CAM's share of exact exchange comes from the electronic permittivity in r²SCAN, and wasn't made self-consistent. Fitted to the screening in the random-phase approximation on r²SCAN's bands, its inverse range is 1.45 Å⁻¹.", "The search can still miss a lower structure. In 91 settled defects of a random sample, twelve further random starting structures at each charge that they held lowered the least energy at some Fermi level by over 0.1 eV in 11, in r²SCAN's first supercell. The median of those falls was 0.4 eV (17% of the gap), and the largest 1.9 eV. Counting unstable charges too, 27 of 424 states fell by over 0.1 eV. This record's values include no such further random structures.", "To scale any error here, 0.1 eV is 1.6% of this crystal's gap in HSE06. The tests and other runs of ours that the methods' notes cite mostly used earlier builds of the programs."], "on r²SCAN": ["Aligned by the mean electrostatic potential, HSE06's valence-band top lies 0.83 eV below r²SCAN's, and its conduction-band bottom 0.31 eV above r²SCAN's, whose gap is 5.12 eV with the supercell's settings. Unless it is said below, a deep level stays put while those edges move, so its depth changes by that edge's shift.", "With r²SCAN, VASP also relaxed the states that are stable or nearly so in a larger supercell, of 160 atoms whose images lie 12.0 Å apart, and corrected them likewise. That changed their energies by −0.01 eV at +2, +0.02 eV at +1 with the hole trapped, 0.00 eV at 0 and −0.07 eV at −1. The results include those changes, while the structures and the relaxation that follows a capture are the first cell's. Any other charge takes the change of the nearest one that was repeated without a trapped carrier. Counting from the valence-band top, the first cell alone gave (+1/0) at 0.70 eV. Not all of that is settled.", "No negative state was found to be stable in the gap (though the crossing (0/−1) lies only 0.22 eV inside the conduction band).", "At a charge of 0, it has 8 O at 2.33 to 2.45 Å, where Y had 8 O at 2.31 to 2.44 Å. At a charge of +1 the defect has the localised hole. It is shared by two O, which close from 2.91 to 2.53 Å and hold 42% and 38% of its orbital.", "At a charge of +2 it or the atoms near it can rearrange, but the best such structure that was found misses being stable by 0.26 eV where it comes nearest: it has 8 O at 2.30 to 2.46 Å, where Y had 8 O at 2.31 to 2.44 Å, and 2 O atoms have moved 0.7 Å off their sites, and two O have formed a bond of 1.52 Å.", "The following capture's numbers are only for information, and aren't settled, since the energy of one of its two charges isn't. At a charge of +1 the defect can capture an electron from the conduction-band bottom, which frees 5.57 eV. The atoms then move, by 2.1 amu^½ Å in mass-weighted distance, and give 1.31 eV to phonons, so the emission peaks at 4.26 eV. Of that relaxation, 0.40 eV is the correction for the cell's size, mostly for the ions' polarisation beyond it. The motion and its forces are only those within the cell. By the forces that set off that motion, the phonons' mean energy is 63 meV, and so the Huang–Rhys factor is 21. That makes the band 0.67 eV wide at half its height in the cold, and 0.74 eV at 300 K. The two states' parabolas cross 3.5 eV up, which is the classical barrier to capture without light. Any error in HSE06's gap passes into these energies.", "The 4f electrons of Gd are held in the core, so any band edge, level or trapping that they would bring is left out.", "A hole traps itself beside it by 0.68 eV, and in the perfect crystal by 0.66 eV, so the defect hardly binds it, and the energy and levels at a charge of +1 aren't counted.", "These numbers aren't settled, and are only for information. With the Fermi level at the valence-band top, the formation energy came out at −0.41 eV at a charge of +2 and −0.67 eV at +1. A localised carrier's energy is from an orbital of the distorted cell without it, and moves with its band edge from r²SCAN to HSE06. Counted from the valence-band top, the runs put the level (+1/0) at 0.68 eV.", "O₂ is taken as no richer than at 1000 K and 1 bar, and all else is at 0 K.", "At a charge of −1, where it isn't stable, the last carriers may be the band's own, which only so small a cell holds near the defect. HSE06 often makes so wide a gap too narrow, by a few tenths of an eV or, in the widest, by over 2 eV, so levels may lie further from one edge or both than is given, and one just inside the true gap may be missed. The edges' error also passes into the formation energies of charged states, and of those with a shallow or localised carrier.", "The chemical potentials rest on energies at 0 K in r²SCAN, by our DFT code, of the elements, the host and any competing phases, each relaxed within its symmetry and searched for lower magnetic states in small cells. Those phases were picked from lists of known and predicted crystals by earlier calculations and learned potentials' estimates, so one may have been missed. Unmeasured cells that seem to be only the host with a little of the guest weren't counted.", "The formation energy depends only on the difference between the two chemical potentials, and other pairs may give the same.", "In our DFT code's runs too the 4f electrons of Gd were held in the core, which can put a potential that is counted from the metal some tenths of an eV off.", "Only the nearest neighbours are listed, so longer bonds may be left out."], "on HSE06": ["Our DFT code then relaxed the perfect cell and four of the defect's structures in HSE06, on the same lattice. The perfect cell's atoms moved by up to 0.01 Å, which gained 0.02 eV, and the defect's structures were given the same moves beforehand. The valence-band top and the gap of 6.28 eV are HSE06's by our DFT code for the crystal's own cell, whose atoms were relaxed likewise, but on a k-mesh and with its symmetry kept. That widened the gap by 0.03 eV.", "At each structure's end our DFT code searched for a lower electronic state, with the net spin free. The atoms were held in that search, so it can miss a state that is lower only once they have moved. For the states that count it found none more than 0.03 eV lower.", "With r²SCAN, VASP also relaxed the states that are stable or nearly so in a larger supercell, of 160 atoms whose images lie 12.0 Å apart, and corrected them likewise. That changed their energies by −0.01 eV at +2, +0.02 eV at +1, 0.00 eV at 0 and −0.07 eV at −1. HSE06 wasn't run in that cell, and its energies at those charges are given the same changes. Any other charge takes the change of the nearest one that was repeated without a trapped carrier. Where its own hole is spread and not trapped, that state takes the change of the one without it.", "Its levels in HSE06 aren't settled, since the study in r²SCAN, with self-interaction taken out, traps a hole on it, and the hybrid binds it less than that study does, and by under 0.6 eV if at all, starting from a structure from that study.", "Counting from the valence-band top, the study from r²SCAN's energies, in HSE06's gap of 6.25 eV on r²SCAN's structure, has (+1/0) at 0.68 eV. That study's energy at a charge of +1 isn't plain r²SCAN's, whose self-interaction tends to spread a carrier. The trapped hole's energy is taken from its orbital, as calculated in the same structure without that carrier. Not all of that study's levels are settled.", "These further numbers aren't settled. By HSE06's own states, at +2, +1, 0 and −1, the metastable (+1/0) lies 0.12 eV above the valence-band top, (+2/0) lies 0.30 eV above the valence-band top and (0/−1) lies 0.01 eV below the conduction-band bottom."], "on DD-RSH-CAM": ["Our DFT code then relaxed the perfect cell and four of the defect's structures in DD-RSH-CAM, on the same lattice. The perfect cell's atoms moved by up to 0.02 Å, which gained 0.08 eV, and the defect's structures were given the same moves beforehand. The valence-band top and the gap of 8.08 eV are DD-RSH-CAM's by our DFT code for the crystal's own cell, whose atoms were relaxed likewise, but on a k-mesh and with its symmetry kept. That widened the gap by 0.01 eV. DD-RSH-CAM's share of exact exchange falls from 100% at short range to 29% at long range, which is the inverse of the crystal's electronic permittivity, and is half way between at 0.3 Å.", "The study in r²SCAN has these doubts. A hole traps itself beside it by 0.68 eV, and in the perfect crystal by 0.66 eV, so the defect hardly binds it, and the energy and levels at a charge of +1 aren't counted. The hybrid started only from its structures, so a level beside a charge of +1 isn't settled here either.", "A charge of −1 isn't counted, since its last carriers may belong to the host, and stay near the defect only in so small a cell. But it may be a real state of the defect.", "At a charge of +2, some of the holes are in a bond between the host's own O atoms. In DD-RSH-CAM the lowest such bond that we found in the perfect crystal, calculated likewise, has its own level (+2/0) 1.56 eV above the valence-band top. The defect's state in DD-RSH-CAM lies 0.13 eV higher than it would with such holes in such bonds far away, so they are taken as the host's, and that method counts no charge from +2 up. Whether a charge more positive than 0 is stable isn't known.", "At each structure's end our DFT code searched for a lower electronic state, with the net spin free. The atoms were held in that search, so it can miss a state that is lower only once they have moved. For the states that count it found none more than 0.03 eV lower.", "With r²SCAN, VASP also relaxed the states that are stable or nearly so in a larger supercell, of 160 atoms whose images lie 12.0 Å apart, and corrected them likewise. That changed their energies by −0.01 eV at +2, +0.02 eV at +1, 0.00 eV at 0 and −0.07 eV at −1. DD-RSH-CAM wasn't run in that cell, and its energies at those charges are given the same changes. Any other charge takes the change of the nearest one that was repeated without a trapped carrier. Where its own hole is spread and not trapped, that state takes the change of the one without it.", "As the Fermi level rises through the gap, the defect's charge seems to go from +2 to 0, then −1. (+2/0) isn't settled, and came out 1.50 eV above the valence-band top and 6.58 eV below the conduction-band bottom. It takes more than one electron at once (negative U), and there the charge +1 lies 0.14 eV higher. (0/−1) isn't settled, and came out 7.50 eV above the valence-band top and 0.58 eV below the conduction-band bottom.", "Counting from the valence-band top, the study from r²SCAN's energies, in HSE06's gap of 6.3 eV, has (+1/0) at 0.68 eV. That puts (+1/0) 5.57 eV below HSE06's conduction-band bottom. That study's energy at a charge of +1 isn't plain r²SCAN's, whose self-interaction tends to spread a carrier. The trapped hole's energy is taken from its orbital, as calculated in the same structure without that carrier. Not all of that study's levels are settled.", "At a charge of 0, it has 8 O at 2.34 to 2.48 Å, where Y had 8 O at 2.30 to 2.46 Å. At a charge of −1, with one unpaired electron and 66% of the atoms' spin on one Gd and two Y, it has 8 O at 2.34 to 2.56 Å, where Y had 8 O at 2.30 to 2.46 Å. At a charge of +2, it has 8 O at 2.31 to 2.46 Å, where Y had 8 O at 2.30 to 2.46 Å, and 2 O atoms have moved 0.8 Å off their sites, and two O have formed a bond of 1.44 Å.", "The defect's own relaxation in DD-RSH-CAM gained 0.18 eV at +2, 0.20 eV at +1, 0.01 eV at 0 and 0.23 eV at −1. With self-interaction taken out, the study in r²SCAN traps a hole 0.68 eV from the valence-band top, at a charge of +1. Methods can differ by half an eV or more on such a carrier, even on one structure.", "The following capture's numbers are only for information, and aren't settled, since one of its two states isn't counted as stable. At a charge of +2 the defect can capture an electron from the conduction-band bottom, which frees 6.44 eV. The atoms then move, by 6.9 amu^½ Å in mass-weighted distance, and give 5.25 eV to phonons, so the emission peaks at 1.19 eV. Of that relaxation, 0.40 eV is the correction for the cell's size, mostly for the ions' polarisation beyond it. The motion and its forces are only those within the cell. By the forces that set off that motion, the phonons' mean energy is 73 meV, and so the Huang–Rhys factor is 71. That makes the band 1.46 eV wide at half its height in the cold, and 1.55 eV at 300 K. The two states' parabolas cross 0.07 eV up, which is the classical barrier to capture without light. Any error in DD-RSH-CAM's gap passes into these energies. This capture is at the level (+2/+1), 1.64 eV above the valence-band top and 6.44 eV below the conduction-band bottom. That isn't among the levels above, since the state at a charge of +1 misses being stable by 0.14 eV where it comes nearest. In that state, with one unpaired electron and 81% of the atoms' spin on one O, it has 8 O at 2.25 to 2.56 Å, where Y had 8 O at 2.30 to 2.46 Å.", "The 4f electrons of Gd are held in the core, so any band edge, level or trapping that they would bring is left out.", "In our tests on oxides of Zn, Cd or main-group metals, DD-RSH-CAM's gap was usually wider than the measured one, in nine of them by 0.7 eV on average. So this gap may be too wide, and levels may lie nearer one edge or both than is given.", "This Gd has no valence electron left to give once the defect's charge is 0, so at +2 the further holes are on the host's atoms.", "Only the nearest neighbours are listed, so longer bonds may be left out."]}, "run_times": ["HSE06 single point, with a search for lower states, in our DFT code (80 atoms): 205 s on 8 vCPUs (AMD EPYC).", "HSE06 relaxation, with a search for lower states, in our DFT code, 5 runs (80 atoms): 130 to 1,320 s each on 8 vCPUs (AMD EPYC, Intel Xeon).", "HSE06 band edges of the host in our DFT code (80 atoms): 66 s on 16 vCPUs (AMD EPYC).", "HSE06 relaxation of the host's own cell in our DFT code (80 atoms): 94 s on 8 vCPUs (AMD EPYC).", "HSE06 band edges of the host in our DFT code (80 atoms): 434 s on 8 vCPUs (Intel Xeon).", "DD-RSH-CAM single point, with a search for lower states, in our DFT code, 2 runs (80 atoms): 325 to 1,434 s each on 8 vCPUs (AMD EPYC, Intel Xeon).", "DD-RSH-CAM relaxation, with a search for lower states, in our DFT code, 6 runs (80 atoms): 237 to 6,897 s each on 8 vCPUs (AMD EPYC, Intel Xeon).", "DD-RSH-CAM band edges of the host in our DFT code (80 atoms): 80 s on 16 vCPUs (AMD EPYC).", "DD-RSH-CAM relaxation of the host's own cell in our DFT code (80 atoms): 570 s on 8 vCPUs (Intel Xeon).", "DD-RSH-CAM band edges of the host in our DFT code (80 atoms): 540 s on 8 vCPUs (Intel Xeon).", "r²SCAN single point, with a search for lower states, in our DFT code, 3 runs (80 atoms): 51 to 57 s each on 8 vCPUs (Intel Xeon).", "r²SCAN single point of a reference in our DFT code, 2 runs (2 atoms): 6 to 11 s each on 8 vCPUs (AMD EPYC, Intel Xeon)."]}